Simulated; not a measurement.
{"formula": "Pd2AuF6", "space_group": "C2/m", "property": "electronic permittivity and Born charges", "method": {"name": "HSE06 perturbation theory, with the ions held, on the structure from r²SCAN+rVV10, in its magnetic order", "program": "dft", "known_error": "In our tests of HSE06 on 15 magnetic insulators, beside four in which it gave no value or didn't finish, the electronic permittivity was typically 6% from the measured one, and no crystal's mean error was much over 10%, except in two compounds of Eu, whose values were 20 and 51% too high, but no tested crystal was made of layers or chains or had a moment on a 4d or 5d metal."}, "notes": ["The indices and the reflectance, at normal incidence, hold well below the gap and above the vibrations, and the polarisability is by Clausius and Mossotti's relation. A single permittivity is a mean over directions, and the single index and the reflectance follow from the mean electronic permittivity. The principal indices are listed lowest first, and the birefringence is their spread.", "Tensors have x along a and y in the plane of a and b, and a Born tensor is that of the atom at its site's listed position, with a row for each direction of the field. An element's sites are numbered in the structure's order.", "The structure's stability wasn't tested in HSE06.", "The values leave out spin–orbit coupling.", "The remaining notes are on the crystal's structure and ground state.", "Without a U, the gap in r²SCAN+rVV10 of a compound with moments on an open d shell can be several times too narrow.", "r²SCAN+rVV10 can choose the wrong magnetic order, or give one to a crystal that really has none."], "caution": "Some of these results are doubtful; see the notes after them.", "values": {"electronic_permittivity": 3.46, "refractive_index": 1.86, "principal_refractive_indices": [1.638, 1.899, 2.02], "birefringence": 0.382, "reflectance_below_the_gap": 0.09, "electronic_polarisability_Å3_per_formula_unit": 14.8, "electronic_permittivity_tensor": [[3.62, 0, 0.66], [0, 3.61, 0], [0.66, 0, 3.14]], "born_charges_e": [{"site": "Pd", "mean": 2.04, "tensor": [[2.53, 0.22, 0.49], [1.01, 2.18, -0.66], [0.65, -0.56, 1.42]]}, {"site": "Au", "mean": 2.35, "tensor": [[2.62, 0, 1.07], [0, 2.48, 0], [0.82, 0, 1.96]]}, {"site": "F1", "mean": -1.07, "tensor": [[-0.38, 0, 0.15], [0, -2.02, 0], [0.19, 0, -0.81]]}, {"site": "F2", "mean": -1.08, "tensor": [[-1.73, -0.58, -0.59], [-0.72, -0.7, -0.36], [-0.63, -0.3, -0.79]]}]}, "structure": {"cell": {"a": 12.371, "b": 6.84, "c": 3.285, "beta": 97.75}, "sites": [["Pd", "4e", 0.25, 0.25, 0], ["Au", "2c", 0, 0, 0.5], ["F", "4i", 0.2397, 0, 0.3027], ["F", "8j", 0.0939, 0.2313, 0.7862]], "relaxed_in": "r²SCAN+rVV10", "starting_structure": "a calculated one from the Alexandria database"}, "ground_state": {"method": "r²SCAN+rVV10", "program": "dft", "energy_above_hull_meV_per_atom": 150, "magnetic_order": "antiferromagnetic"}, "notes_on_the_results": {"notes": ["Light that passes straight through the layers has indices of 1.899 and 2.015, which differ by 0.116.", "Where the gap without exact exchange is narrow or closed, as it is here, HSE06's electronic permittivity can be far off."]}, "run_times": {"this_property": ["HSE06 single point (18 atoms, 30 k-points, spin-polarised): 92 s on 16 vCPUs (Intel Xeon).", "HSE06 DFPT permittivity and Born charges with their ground state (18 atoms, 30 k-points, further k-points of its own for the field's response, spin-polarised): 20 min on 32 vCPUs (Intel Xeon).", "Together these used 11 vCPU-hours."]}}